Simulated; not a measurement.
{"formula": "LaRu2GeN", "space_group": "Cmcm", "property": "phonon-limited electrical resistivity", "method": {"name": "Harmonic phonons and their coupling to the electrons by linear response in r²SCAN, without spin–orbit coupling, and then the Boltzmann equation, whose result our own script scales to the converged plasma energy", "program": "dft", "known_error": "In our tests it gave 0.35 to 1.6 times the measured resistivities of 37 compounds, and typically 0.85 times."}, "notes": ["The mesh of phonons stands for a supercell 11 Å wide. The electrons' smearing of 0.4 eV, with which the phonons were calculated, can hide a weak charge-density wave. For the sums over the Fermi surface, the phonons and their coupling were interpolated onto a much denser mesh.", "The resistivity that is given without an axis is the inverse of the conductivity's mean over directions, the mean free path is a mean too, and the plasma energy a root mean square.", "In our tests on 20 superconductors, λ in r²SCAN was typically 1.5 times the value inferred from experiment."], "caution": "Some of these results are doubtful; see the notes after them.", "values": {"resistivity_300K_microohm_cm": 37, "resistivity_by_axis_300K_microohm_cm": {"a": 60, "b": 31, "c": 32}, "resistivity_rise_300K_percent_per_K": 0.39, "resistivity_77K_microohm_cm": 5.0, "resistivity_of_8nm_wire_along_best_of_three_axes_300K_microohm_cm": 46, "current_weighted_mean_free_path_300K_nm": 5.2, "drude_lifetime_300K_fs": 11, "electronic_thermal_conductivity_by_wiedemann_franz_300K_W_per_m_K": 20, "plasma_energy_eV": 3.4, "plasma_energy_by_axis_eV": {"a": 2.7, "b": 3.6, "c": 3.8}, "root_mean_square_fermi_speed_1e6_m_per_s": 0.4, "states_of_both_spins_at_fermi_level_per_eV_per_atom": 0.47, "electron_phonon_coupling_lambda": 0.39, "transport_electron_phonon_coupling": 0.41, "phonon_energy_below_which_half_of_the_transport_coupling_lies_meV": 18, "phonon_energy_below_which_half_of_the_resistivity_at_77K_lies_meV": 15}, "structure": {"cell": {"a": 3.956, "b": 11.319, "c": 7.273}, "sites": [["La", "4c", 0, 0.4503, 0.25], ["Ru", "8f", 0, 0.1617, 0.0551], ["Ge", "4c", 0, 0.7286, 0.25], ["N", "4a", 0, 0, 0]], "relaxed_in": "r²SCAN", "starting_structure": "a calculated one from the Alexandria database"}, "ground_state": {"method": "r²SCAN", "program": "dft", "energy_above_hull_meV_per_atom": 16, "magnetic_order": "none"}, "notes_on_the_results": {"notes": ["In μΩ cm, the resistivity is 1207 times the transport coupling, λ_tr, over the square of the plasma energy in eV, times 0.91 for how fully 300 K excites the phonons, and times 0.98 for the rest: the current favours the states that scatter least, and the bands change within kT of the Fermi level. The rise with temperature and the value at 77 K are by Ziman's formula, which at 77 K lay 10 to 80% above the full Boltzmann equation in our tests.", "The wire is a square one along b, the best of three directions at right angles, whose walls scatter every electron diffusely. Wires in other directions may differ: in our two tests on cubic metals, they gave up to 7% more in NiAl, and about twice as much in ReO₃.", "The mean free path isn't scaled to the converged plasma energy, and its convergence with the mesh for the Fermi surface wasn't checked. With an eighth of the points on the mesh for the Fermi surface, the resistivity comes out within 1%, and the wire's differs by 1%. The full mesh's density of states is within 3% of the converged one. The phonons' own mesh wasn't refined. At q = (0, 1, 0), q = (0, 1, 0.5), q = (0.5, 0.5, 0) and q = (0.5, 0.5, 0.5) in the reciprocal axes of the cell that is given, where a distortion would double the primitive cell, the phonons are merely interpolated, so an instability there could be missed."]}, "run_times": {"this_property": ["r²SCAN single point, 2 runs (10 atoms): 5 s (72 k-points) and 26 s (540 k-points) on 4 vCPUs (Intel Xeon).", "r²SCAN relaxation (10 atoms, 240 k-points, 2 steps): 7 s on 16 vCPUs (Intel Xeon).", "r²SCAN DFPT electron–phonon coupling with its ground state, Boltzmann resistivity and Eliashberg equations (10 atoms, 270 k-points, 10-point q-mesh, 5,120-point fine k- and q-mesh): 64 min on 60 vCPUs (Intel Xeon).", "Together these used 64 vCPU-hours."]}}